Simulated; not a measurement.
{"formula": "C30H25BBr3N6Tl", "space_group": "R3", "property": "Bader charges", "method": {"name": "r²SCAN+rVV10, with Bader's analysis of the density", "program": "our DFT code", "known_error": "In our tests on over 100 crystals, our DFT code's and VASP's mean charges of an element differed by 0.01 e in the median, and by about 0.3 e at most, in perchlorates, where our DFT code's match a calculation with all the electrons."}, "notes": ["Sites are numbered by element in the order of the structure's list, and are given only where an element's atoms differ by 0.05 e or more.", "A Bader charge is not an oxidation state: in a salt it's usually smaller, and in an alloy it also counts how the atoms share the space.", "Our own script averages the atoms' charges, and gives any maximum of the density on a bond between two like atoms of a non-metal or metalloid to those atoms.", "The values leave out spin–orbit coupling.", "The remaining notes are on the crystal's structure and ground state.", "Without spin–orbit coupling, the gap in r²SCAN+rVV10 of a halide of Tl or Pb is typically about 10% too narrow."], "values": {"mean_charges_e": {"Tl": 0.72, "B": 2.19, "C": 0.07, "N": -0.91, "H": 0.03, "Br": -0.07}, "charges_of_unlike_sites_e": {"C1": -0.04, "C2": -0.04, "C3": -0.06, "C4": 0.0, "C5": 0.5, "C6": -0.04, "C7": -0.05, "C8": -0.1, "C9": 0.52, "C10": -0.02, "N1": -1.05, "N2": -0.76, "H1": -0.63, "H2": 0.06, "H3": 0.06, "H4": 0.06, "H5": 0.07, "H6": 0.04, "H7": 0.06, "H8": 0.05, "H9": 0.05}, "mean_basin_volumes_Å3": {"Tl": 33.8, "B": 1.8, "C": 10.7, "N": 12.3, "H": 6.8, "Br": 35.9}}, "structure": {"cell": {"a": 17.926, "c": 7.891}, "sites": [["Tl", "3a", 0, 0, -0.0019], ["B", "3a", 0, 0, 0.4569], ["C", "9b", 0.0966, 0.4161, 0.4807], ["C", "9b", 0.107, 0.351, 0.4086], ["C", "9b", 0.138, 0.4547, 0.6314], ["C", "9b", 0.1586, 0.1472, 0.641], ["C", "9b", 0.1614, 0.1185, 0.4662], ["C", "9b", 0.1596, 0.3252, 0.4882], ["C", "9b", 0.1624, 0.7988, 0.639], ["C", "9b", 0.184, 0.7457, 0.0162], ["C", "9b", 0.1965, 0.0963, 0.2053], ["C", "9b", 0.1908, 0.4288, 0.713], ["N", "9b", 0.0934, 0.0509, 0.391], ["N", "9b", 0.114, 0.0369, 0.2337], ["H", "3a", 0, 0, 0.6088], ["H", "9b", 0.0123, 0.4202, 0.9577], ["H", "9b", 0.0425, 0.2054, 0.0227], ["H", "9b", 0.0578, 0.5602, 0.0979], ["H", "9b", 0.0475, 0.2778, 0.7535], ["H", "9b", 0.0541, 0.8951, 0.6583], ["H", "9b", 0.101, 0.7578, 0.6991], ["H", "9b", 0.1272, 0.679, 0.336], ["H", "9b", 0.1516, 0.0985, 0.7331], ["Br", "9b", 0.0925, 0.7661, 0.0564]], "relaxed_in": "r²SCAN+rVV10", "starting_structure": "a measured one from the Crystallography Open Database"}, "ground_state": {"method": "r²SCAN+rVV10", "program": "our DFT code", "energy_above_hull_meV_per_atom": 272, "magnetic_order": "none"}, "notes_on_the_results": {"notes": ["The basins leave out 3% of the cell, where the density is under 0.001 electrons per bohr³.", "The remaining notes are on the crystal's structure and ground state.", "Its volume ends 6% smaller than in the measured structure from which it began. The calculation leaves out thermal and zero-point expansion."]}, "run_times": {"this_property": ["Our DFT code, r²SCAN+rVV10 single point with Bader charges (66 atoms, 80 k-points): 83 s on 16 vCPUs (Intel Xeon)."]}}